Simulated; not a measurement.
{"formula": "AlCl3", "space_group": "C2/m", "property": "surface energy and band edges", "of": {"face": "(0 1 0)", "termination": "half a plane of Cl, with Al at 1.71 Å beneath it as cut"}, "method": {"name": "r²SCAN+rVV10 on a slab, with HSE06 for the band edges that are marked so", "program": "dft", "known_error": "In our tests on ten faces, ionisation energies were on average 0.4 eV off in HSE06 and 0.8 in r²SCAN, and up to 1.1 and 1.7 too low (MgO), and seven faces' affinities 0.3 and 0.4 eV off on average, and up to 0.9 and 1.2; the surface energy is untested."}, "notes": ["The band edges are the crystal's own, and leave out the face's states in the gap.", "Layers, chains or molecules can stay where the learned potential left them, with forces under the limit, so the outer atoms' moves are unsure.", "The cut leaves half of one plane on each side, and a face that ends in a whole plane can have very different values.", "The cut breaks 5.8 Al–Cl (2.32 Å) bonds per nm², for the two new faces together.", "The slab is bare and stoichiometric. A learned potential (PET-OMat) chose its cut and starting positions, from which r²SCAN+rVV10 relaxed it, with its middle held. A reconstruction may have been missed.", "The remaining notes are on the crystal's structure and ground state.", "The gap of a halide in r²SCAN+rVV10 is typically 25 to 35% too narrow, by our tests."], "caution": "Some of these results are doubtful; see the notes after them.", "values": {"surface_energy_J_per_m2": 0.32, "ionisation_energy_eV": 9.14, "electron_affinity_eV": 3.37, "ionisation_energy_hse06_eV": 9.75, "electron_affinity_hse06_eV": 3.17, "gap_at_face_eV": 5.04, "filled_surface_states_above_valence_top_eV": 0.73, "tensile_surface_stress_averaged_over_directions_N_per_m": -0.4, "outer_atoms_move_out_from_slab_middle_A": {"Cl": 0.32}}, "structure": {"cell": {"a": 5.924, "b": 10.254, "c": 6.12, "beta": 108.36}, "sites": [["Al", "4g", 0, 0.1665, 0], ["Cl", "4i", 0.2165, 0, 0.2294], ["Cl", "8j", 0.2478, 0.1783, 0.7727]], "relaxed_in": "r²SCAN+rVV10", "starting_structure": "a measured one from the Crystallography Open Database", "slab": {"atoms": 32, "thickness_A": 20.5, "surface_cell": {"a": 5.92, "b": 6.12, "gamma": 108.4}}}, "ground_state": {"method": "r²SCAN+rVV10", "program": "dft", "energy_above_hull_meV_per_atom": 0, "magnetic_order": "none"}, "notes_on_the_results": {"notes": ["Relaxing moves Cl atoms by up to 1.6 Å, so the values are of a face that has rearranged, and may no longer end as it was cut.", "Another cut of this face gives 0.29 J/m²."]}, "run_times": {"this_property": ["The learned potential PET-OMat, first guess at the structure, which DFT may not use (8 atoms): 14 s on 4 vCPUs (Intel Xeon).", "The learned potential PET-OMat, screening and relaxations of candidate slabs, 3 runs (at most 128 atoms): from 38 s (1 face) to 5.9 min (16 faces) on 16 vCPUs (AMD EPYC), summing to 7.3 min.", "r²SCAN+rVV10 relaxation in a fixed cell, 2 runs (24 atoms, 9 k-points, cell with vacuum): 15 s (3 steps) and 15 s (4 steps) on 4 vCPUs (Intel Xeon 6975P-C).", "r²SCAN+rVV10 relaxation in a fixed cell (24 atoms, 9 k-points, cell with vacuum, 11 steps): 4 s on one H100 GPU.", "r²SCAN+rVV10 single point, 6 runs: from 8 s (8 atoms, 80 k-points) to 26 s (24 atoms, 16 k-points, cell with vacuum) on 4 vCPUs (Intel Xeon), summing to 95 s.", "r²SCAN+rVV10 relaxation in a fixed cell, 7 runs (9 k-points, cell with vacuum): from 9 s (32 atoms, 2 steps) to 15 s (24 atoms, 7 steps) on 16 vCPUs (AMD EPYC), summing to 83 s.", "r²SCAN+rVV10 single point, 7 runs (16 k-points, cell with vacuum): from 10 s (24 atoms) to 19 s (40 atoms) on 16 vCPUs (AMD EPYC), summing to 96 s.", "r²SCAN+rVV10 single point, 5 runs (24 atoms, cell with vacuum): from 12 s to 16 s (both of those: 6 k-points) on 4 vCPUs (AMD EPYC), summing to 72 s.", "r²SCAN+rVV10 single point with band energies, 5 runs (16 k-points, cell with vacuum): from 26 s (32 atoms, bands at 29 k-points) to 45 s (40 atoms, bands at 29 k-points) on 16 vCPUs (AMD EPYC), summing to 2.8 min.", "r²SCAN+rVV10 single point with band energies, 2 runs (8 atoms, bands at 1 k-point): 5 s (30 k-points) and 5 s (36 k-points) on 4 vCPUs (AMD EPYC).", "HSE06 single point with band energies (8 atoms, 30 k-points, bands at 4 k-points): 13 s on 16 vCPUs (Intel Xeon).", "HSE06 single point, 5 runs (24 atoms, cell with vacuum): from 17 s to 30 s (both of those: 6 k-points) on 16 vCPUs (AMD EPYC), summing to 2.0 min.", "Together these used 4.3 vCPU-hours and 4 s of an H100.", "These runs were for 5 cuts of its faces together."]}}